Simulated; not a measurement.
{"formula": "Ta6RuRh", "space_group": "I4/mmm", "property": "Bader charges", "method": {"name": "r²SCAN, with Bader's analysis of the density", "program": "our DFT code", "known_error": "In our tests on over 100 crystals, our DFT code's and VASP's mean charges of an element differed by 0.01 e in the median, and by about 0.3 e at most, in perchlorates, where our DFT code's match a calculation with all the electrons."}, "notes": ["Sites are numbered by element in the order of the structure's list, and are given only where an element's atoms differ by 0.05 e or more.", "A Bader charge is not an oxidation state: in a salt it's usually smaller, and in an alloy it also counts how the atoms share the space.", "Our own script averages the atoms' charges, and gives any maximum of the density on a bond between two like atoms of a non-metal or metalloid to those atoms.", "Electrons between the atoms, as in an electride, count as an atom's unless the density has a maximum there.", "The values leave out spin–orbit coupling."], "values": {"mean_charges_e": {"Ta": 0.42, "Ru": -1.25, "Rh": -1.27}, "charges_of_unlike_sites_e": {"Ta1": 0.09, "Ta2": 0.59}, "mean_basin_volumes_Å3": {"Ta": 16.1, "Ru": 19.2, "Rh": 18.8}}, "structure": {"cell": {"a": 4.554, "c": 12.989}, "sites": [["Ta", "4e", 0, 0, 0.2498], ["Ta", "8g", 0, 0.5, 0.1222], ["Ru", "2a", 0, 0, 0], ["Rh", "2b", 0, 0, 0.5]], "relaxed_in": "r²SCAN", "starting_structure": "a calculated one from the Alexandria database"}, "ground_state": {"method": "r²SCAN", "program": "our DFT code", "energy_above_hull_meV_per_atom": 43, "magnetic_order": "none"}, "run_times": {"this_property": ["Our DFT code, r²SCAN single point with Bader charges (8 atoms, 800 k-points): 53 s on 4 vCPUs (AMD EPYC)."]}}